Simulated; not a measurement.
{"property": "adsorption energy", "adsorbate": "SiH3(NiPr2)", "adsorbate_name": "(diisopropylamino)silane", "adsorbate_formula": "C6H17NSi", "surface": "bare Mo(110)", "series": ["Adsorption of the monoaminosilanes on bare Mo(110), changing the amino group", "Adsorption of SiH3(NiPr2) on the close-packed faces of bare metals, changing the metal", "Adsorption of SiH3(NiPr2) on the metals, nitrides and oxides that meet in selective deposition, changing the surface"], "definition": "The energy of the slab with one adsorbate, less those of the relaxed clean slab and the free adsorbate, so that a negative one means binding. It has no zero-point, thermal or spin–orbit term.", "method": "Plane-wave PAW DFT, with a dipole correction and Gaussian smearing of 0.2 eV, extrapolated to none. r²SCAN+rVV10 relaxed the slabs at a cutoff of 570 eV with a Γ-centred 3×3 mesh. rev-vdW-DF2 and vdW-DF2 each relaxed the lowest structure and its references again, with no search of its own (so a looser form may be lower in it) and with the slab scaled to its own lattice, at 510 eV (570 for vdW-DF2). The free adsorbate is in a box, at Γ with 0.01 eV of smearing, relaxed from a conformer that the learned potential OrbMol chose. The DFT code's cutoffs are the middle of a smooth edge, and its single points have its search for lower electronic states. The slab's runs have no spin.", "slab": "The slab was cut from the bulk crystal, with 4 atomic layers. The lowest 2 are held at the bulk's places. Its cell has 64 Mo, and one adsorbate on one side, which is 0.89 per nm².", "search": "The learned potential PET-MAD with D3 and another learned potential proposed poses from 240 starts and 48 further moves. DFT took a few steps in 16 trials, and went on to relax 5. The search was for the whole molecule, and didn't look for its reactions, whose products may lie much lower. Starts were put in contact, so a barrier may lie between the gas and a structure here.", "known_errors": "Against 16 measured energies of NH₃ and small organic molecules on Cu, Ag, Au and Pt, r²SCAN+rVV10 failed our check. It missed them by 0.22 eV on average (31% of their mean), always binding too strongly, and changes between like cases by 0.22 eV (42%). The other methods' errors in the energies were 11% in rev-vdW-DF2, 34% in vdW-DF2 and 55% in RPBE (4 cases). None of those adsorbates had Si. Against the RPA on its own structures, on Cu, Ru, Mo and TiN, r²SCAN+rVV10 bound molecules more strongly by 0.42 eV on average (44%, in 38 cases), and atoms and radicals by 0.45 eV (12%, in 17). rev-vdW-DF2 did so by 21% and 13%. In 70 random cases, two searches that were at least as thorough as this one differed by over 0.05 eV in five (by up to 1.2 eV, or about 50%), and in a sixth only one of them found a minimum with the molecule whole. So a lower structure is missed in a few per cent or more. In 25 cases, 1.3 to 2 times the area moved the energy by 0.02 eV on average (1%), and 0.19 at most. On ten metallic faces two more held layers moved CO's and O's energies by 0.06 eV on average (2%), and by 0.13 at most.", "adsorption_energy_eV": {"r²SCAN+rVV10": -3.18, "rev-vdW-DF2": -2.79, "vdW-DF2": -1.4}, "agreement": "The 3 functionals agree on the sign. They span 1.78 eV, or 56% of r²SCAN+rVV10's value.", "lower_product_from_another_start": {"about": "So in r²SCAN+rVV10 the whole adsorbate is at best metastable. The barrier to this wasn't calculated and may be high, and other products may lie lower.", "binding": "It is split into C6H16NSi (bonded to the surface's Mo) and H (bonded to the surface's Mo). Within the adsorbate 1 Si–H bond opened.", "energy_from_the_same_zero_eV": {"r²SCAN+rVV10": -3.79, "rev-vdW-DF2": -3.39, "vdW-DF2": -2.09}}, "log10_of_the_desorption_rate_per_s": {"about": "Only an estimate, which takes the binding energy for the barrier. Its prefactor of 1e16 per second is assumed, and could be off by two or three powers of ten. Each 0.1 eV of error in the energy is about another, and r²SCAN+rVV10 mostly binds too strongly, so the true rate is probably higher, and may lie outside the range. A reaction may come first.", "150 °C": {"r²SCAN+rVV10": -22, "range_over_the_functionals": [-22, -1]}, "300 °C": {"r²SCAN+rVV10": -12, "range_over_the_functionals": [-12, 4]}}, "in_r²SCAN+rVV10": {"geometry": {"about": "A bond here is a distance within 0.4 Å of the sum of two covalent radii, or 0.3 Å with H.", "binding": "Its Si is bonded to 3 Mo of the surface; 2 of its H are each bonded to 1 Mo of the surface; its N is bonded to 1 Mo of the surface.", "bonds_to_the_surface": {"adsorbate Si (which had bonds to 3 H and 1 N) to surface Mo": {"ang": [2.54, 2.55, 2.78], "bond_index_ICOBI": [0.4, 0.39, 0.16]}, "adsorbate H (which had bonds to 1 Si) to surface Mo": {"ang": [1.8, 1.82], "bond_index_ICOBI": [0.32, 0.32]}, "adsorbate N (which had bonds to 2 C and 1 Si) to surface Mo": {"ang": [2.43], "bond_index_ICOBI": [0.31]}}, "height_of_its_lowest_Si_over_the_outermost_Mo_ang": 2.01, "its_most_changed_bonds_free_and_adsorbed_ang": {"Si–H": [[1.485, 1.709], [1.484, 1.692], [1.495, 1.493]], "Si–N": [[1.715, 1.855]], "C–N": [[1.469, 1.513], [1.471, 1.511]]}, "angles_free_and_adsorbed_deg": {"at its bonded N": [[117.0, 118.6, 122.6], [109.1, 112.1, 120.1]]}, "largest_move_in_the_slab_but_for_H_ang": {"Mo": 0.12}, "shortest_distance_to_its_periodic_images_ang": 5.4}, "parts_of_the_energy_eV": {"straining_the_slab": 0.18, "straining_the_adsorbate": 2.41, "between_its_periodic_images_without_the_slab": -0.01, "joining_the_two_in_those_shapes": -5.76}, "rVV10's_term_within_the_whole_eV": -0.87, "bader_charges_e": {"net_on_the_adsorbate's_atoms": -0.72, "at_its_closest_bonds_before_and_after": {"adsorbate H (which had bonds to 1 Si)": [-0.7, -0.59], "adsorbate Si (which had bonds to 3 H and 1 N)": [2.9, 1.95], "adsorbate N (which had bonds to 2 C and 1 Si)": [-1.54, -1.39], "surface Mo": [-0.07, 0.15]}}, "dipole_of_the_free_adsorbate_debye": 1.41, "work_function_clean_and_covered_eV": [4.74, 3.58], "d_band_centre_of_the_clean_site_from_the_fermi_level_eV": {"Mo": -0.22}, "other_relaxed_structures": [{"binding": "Its Si is bonded to 3 Mo of the surface; 2 of its H are each bonded to 1 Mo of the surface; its N is bonded to 1 Mo of the surface.", "closest_bonds": ["adsorbate Si (which had bonds to 3 H and 1 N) to surface Mo, 2.53 Å", "adsorbate Si (which had bonds to 3 H and 1 N) to surface Mo, 2.55 Å"], "energy_from_the_same_zero_eV": -3.13}], "structure": {"about": "In Å, from the slab's nearest atom, with z along the outward normal.", "cell_ang": [[10.891, 0.0, 0.0], [-3.63, 10.268, 0.0], [0.0, 0.0, 28.0]], "adsorbate": ["Si 1.16 1.11 1.98", "H 0.50 1.54 3.24", "H 0.07 -0.17 1.79", "H 1.96 2.61 1.81", "C 5.11 0.37 3.19", "C 3.76 1.05 3.01", "C 3.36 1.77 4.30", "N 2.68 0.16 2.46", "C 2.56 -1.07 3.34", "C 1.14 -1.54 3.65", "C 3.36 -2.26 2.83", "H 5.12 -0.34 4.01", "H 5.42 -0.19 2.29", "H 5.87 1.12 3.38", "H 3.90 1.83 2.25", "H 3.17 1.08 5.12", "H 2.47 2.39 4.15", "H 4.18 2.43 4.61", "H 2.99 -0.78 4.30", "H 0.65 -1.98 2.78", "H 0.50 -0.74 4.03", "H 1.20 -2.32 4.42", "H 4.36 -1.99 2.48", "H 3.47 -3.02 3.60", "H 2.77 -2.77 2.03"], "nearest_atoms_of_the_slab": ["Mo 0.00 0.00 0.00", "Mo 1.80 2.58 0.00", "Mo 3.65 -2.60 0.01", "Mo 5.49 -0.01 -0.04", "Mo 2.79 -0.05 0.05", "Mo 4.56 2.57 -0.07", "Mo 0.90 -2.60 -0.08", "Mo -0.93 2.58 -0.04", "Mo 6.38 -2.58 -0.06", "Mo 0.90 5.13 -0.05", "Mo 1.82 -5.17 -0.04", "Mo -2.72 0.00 -0.05", "Mo 3.64 5.13 -0.05", "Mo -1.81 -2.58 -0.05"]}}, "as_the_other_functionals_relaxed_it": {"rev-vdW-DF2": {"lattice_longer_by_percent": 0.1, "bond_from_its_Si_to_Mo_ang": 2.56}, "vdW-DF2": {"lattice_longer_by_percent": 2.7, "binding": "Its Si is bonded to 2 Mo of the surface; 2 of its H are each bonded to 1 Mo of the surface.", "bond_from_its_Si_to_Mo_ang": 2.63}}, "orbital_levels_from_the_vacuum_eV": {"about": "An empty level within 1.2 eV of the vacuum is left out.", "r²SCAN+rVV10": {"free_adsorbate": {"highest_filled": -5.15}}}, "runs_below": "They are those on the slab with its adsorbate, and any that ran out of memory. The references' had like inputs, and are left out with their warnings. The first steps were stopped after six on purpose, which the DFT code can call a failure.", "run_times": ["relaxations with a learned potential, and not DFT (89 atoms): 46 s on one shared H100.", "search for poses with the learned potential PET-MAD-S 1.6.0 and D3 (89 atoms): 1,357 s on 16 vCPUs (AMD EPYC).", "r²SCAN+rVV10 first steps from several poses in the DFT code, 5 runs (89 atoms): 547 to 3,124 s each on 8 vCPUs (AMD EPYC).", "r²SCAN+rVV10 relaxation, 5 runs (89 atoms): 284 to 2,639 s each on 8 vCPUs (AMD EPYC, Intel Xeon).", "run in the DFT code that needed more memory, 2 runs: 310 to 436 s each on 8 vCPUs (AMD EPYC).", "r²SCAN+rVV10 single point (89 atoms): 323 s on 16 vCPUs (AMD EPYC).", "r²SCAN+rVV10 single point, 2 runs (89 atoms): 370 to 375 s each on 8 vCPUs (AMD EPYC).", "rev-vdW-DF2 relaxation, 2 runs (89 atoms): 362 to 389 s each on 8 vCPUs (AMD EPYC).", "rev-vdW-DF2 single point, 2 runs (89 atoms): 135 to 136 s each on 8 vCPUs (AMD EPYC).", "vdW-DF2 relaxation, 2 runs (89 atoms): 461 to 1,651 s each on 8 vCPUs (AMD EPYC, Intel Xeon).", "vdW-DF2 single point, 2 runs (89 atoms): 101 to 160 s each on 16 vCPUs (AMD EPYC, Intel Xeon)."]}